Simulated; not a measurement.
{"formula": "YMg2GeN", "space_group": "P4/mmm", "property": "plasma frequency and Fermi velocity", "method": {"name": "r²SCAN", "program": "The DFT code and BoltzTraP2 26.3.1", "known_error": "In our tests on 28 metals, its plasma frequencies missed the measured ones by 13% in the median and were mostly too high, most of all in the magnets Fe and FeSn, at 1.7 and 2.6 times the measured."}, "notes": ["BoltzTraP2 interpolated the bands from 10560 irreducible k-points. The sums over the Fermi surface are at 300 K, without spin–orbit coupling. The plasma frequency is Drude's, unscreened. All electrons are taken to have one mean free path λ, which isn't calculated. Correlations that make electrons heavier are left out."], "caution": "Some of these results are doubtful; see the notes after them.", "structure": {"cell": {"a": 4.258, "c": 4.722}, "sites": [["Y", "1a", 0, 0, 0], ["Mg", "2e", 0, 0.5, 0.5], ["Ge", "1c", 0.5, 0.5, 0], ["N", "1b", 0, 0, 0.5]], "relaxed_in": "r²SCAN", "starting_structure": "a calculated one from the Alexandria database"}, "values": {"plasma_frequency_eV": 0.93, "rms_fermi_velocity_1e5_m_per_s": 4.31, "resistivity_times_mean_free_path_1e-16_ohm_m2": 276, "lowest_plasma_frequency_eV": 0.3, "highest_plasma_frequency_eV": 1.12, "resistivity_times_mean_free_path_along_best_axis_1e-16_ohm_m2": 196, "resistivity_times_mean_free_path_along_worst_axis_1e-16_ohm_m2": null}, "ground_state": {"method": "r²SCAN", "program": "dft", "energy_above_hull_meV_per_atom": 76, "magnetic_order": "none"}, "notes_on_the_results": {"notes": ["The plasma frequency is 1.12 eV in the ab plane and 0.30 along c, with a root mean square of 0.93. On their own k-mesh, these sums have 0.031 states per eV and atom at the Fermi level.", "The resistivity times λ is 196 × 10⁻¹⁶ Ω m² in the ab plane and 1500 along c, with a harmonic mean of 276. A product of over 999 isn't given as a value, since it is only rough, and the k-mesh's noise can make it far too low.", "These figures aren't quite converged: between the two densest k-meshes that were used, the lowest, the middle and the highest plasma frequency differ by 0.01, 0.05 and 0.05 eV, and their root mean square by 5%.", "In this method it has few carriers, whose number rests on a slight overlap of the bands, so these figures are only rough.", "The remaining notes are on the crystal's structure and ground state.", "The ground state's bands, in r²SCAN, touch or overlap only slightly, and that functional can close a real gap."]}, "run_times": {"this_property": ["r²SCAN single point with band energies, 7 runs (5 atoms, 490 k-points): from 8 s (bands at 90 k-points) to 13 s (bands at 320 k-points) on 4 vCPUs (AMD EPYC), summing to 74 s.", "r²SCAN single point with band energies, 7 runs (5 atoms, 490 k-points): from 6 s (bands at 540 k-points) to 19 s (bands at 3,520 k-points) on 16 vCPUs (AMD EPYC), summing to 97 s.", "BoltzTraP2, band interpolation and Boltzmann transport, 4 runs (5 atoms, 3 bands): from 5 s (90 irreducible k-points) to 15 s (1,440 irreducible k-points) on 4 vCPUs (Intel Xeon), summing to 31 s.", "BoltzTraP2, band interpolation and Boltzmann transport, 2 runs (5 atoms, 3 bands): 66 s (3,808 irreducible k-points) and 9.3 min (10,560 irreducible k-points) on 32 vCPUs.", "Together these used 6.1 vCPU-hours."]}}